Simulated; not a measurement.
{"formula": "GdYO2Te", "space_group": "I4mm", "property": "Bader charges", "method": {"name": "r²SCAN, with Bader's analysis of the density", "program": "our DFT code", "known_error": "In our tests on over 100 crystals, our DFT code's and VASP's mean charges of an element differed by 0.01 e in the median, and by about 0.3 e at most, in perchlorates, where our DFT code's match a calculation with all the electrons."}, "notes": ["A Bader charge is not an oxidation state: in a salt it's usually smaller, and in an alloy it also counts how the atoms share the space.", "Our own script averages the atoms' charges, and gives any maximum of the density on a bond between two like atoms of a non-metal or metalloid to those atoms.", "The values leave out spin–orbit coupling.", "The remaining notes are on the crystal's structure and ground state.", "The gap in r²SCAN is typically 20 to 30% too narrow, by our tests.", "r²SCAN can choose the wrong magnetic order, or give one to a crystal that really has none."], "structure": {"cell": {"a": 3.943, "c": 12.542}, "sites": [["Gd", "2a", 0, 0, 0], ["Y", "2a", 0, 0, 0.3245], ["O", "4b", 0, 0.5, 0.4096], ["Te", "2a", 0, 0, 0.6618]], "relaxed_in": "r²SCAN", "starting_structure": "a calculated one from the Open Quantum Materials Database"}, "values": {"mean_charges_e": {"Gd": 2.03, "Y": 2.14, "O": -1.4, "Te": -1.36}, "mean_basin_volumes_Å3": {"Gd": 16.0, "Y": 14.0, "O": 13.1, "Te": 41.2}}, "ground_state": {"method": "r²SCAN", "program": "our DFT code", "energy_above_hull_meV_per_atom": 1, "magnetic_order": "antiferromagnetic"}, "run_times": {"this_property": ["Our DFT code, r²SCAN single point with Bader charges (10 atoms, 200 k-points, spin-polarised): 2.4 min on 4 vCPUs (Intel Xeon)."]}}